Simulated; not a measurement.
{"formula": "FeRe2O8", "space_group": "C2/m", "property": "orbital make-up of the electronic states", "method": {"name": "r²SCAN+U+rVV10 (U = 2.5 eV on Fe), with Löwdin's projections of the states", "program": "our DFT code", "known_error": "In our tests on eleven compounds of Cr to Ni, VASP's U, which acts on other orbitals than our DFT code's, gave the d states 1 to 9 points more of the valence edge, in one made the lowest empty state another band's, and moved the d states' centre up by up to 0.4 eV and the anion's p down by up to 0.6 in the five where those were compared, while another choice of orbitals often changes a share by 10 to 60% of itself."}, "notes": ["Our DFT code projects the states on free atoms' orbitals, made orthogonal by Löwdin's method, and our own script averages over energy, so counts and shares are approximate.", "A shell's centre is the mean energy of the middle 80% of its filled states, over all its element's atoms, and its marks are the means around their 10% and 90% points. Its count includes its share of the bonds, so a formally empty shell has one too.", "What a shell has below the lowest energy that is counted, as in the 2s bands of N, O and F, is left out, so its count can be short.", "Energies are from the valence-band top, and states are counted down to −12 eV. A shell may have gaps between its marks, so its centre is a mean and needn't be a level. Weight in a distant band can pull a mark far out, and the centre too.", "The U lowers the filled states of the shell that it acts on and raises the empty ones, so these figures depend on its size.", "The shares of the highest filled and the lowest empty state are means over any states that are degenerate with them. Those within 0.3 eV can differ, since a flatter band nearby can outweigh that state.", "The rest of the states lies in shells that aren't named, such as most elements' outer s, or in no orbital, as between the atoms. Most metals' empty p shells aren't projected on, so their neighbours' counts and shares take in part of that weight.", "These states are calculated without spin–orbit coupling, which would split Re 5d.", "The remaining notes are on the crystal's structure and ground state.", "In our tests on oxides, the gap in r²SCAN with a U missed measured ones by 0.5 eV on average, and was about as often too wide as too narrow.", "r²SCAN+U+rVV10 can choose the wrong magnetic order, or give one to a crystal that really has none.", "With a U, an order of the d orbitals can distort a crystal far more than it really does."], "caution": "The crystal's structure or ground state is in some doubt; see the notes after the results.", "values": {"filled_shells": {"Fe 3d": {"electrons_per_atom": 6.1, "centre_eV": -3.61, "lower_mark_eV": -6.8, "upper_mark_eV": -0.6}, "Re 5d": {"electrons_per_atom": 3.9, "centre_eV": -6.63, "lower_mark_eV": -7.5, "upper_mark_eV": -5.2}, "O 2p": {"electrons_per_atom": 4.7, "centre_eV": -4.5, "lower_mark_eV": -7.2, "upper_mark_eV": -2.6}}, "shares_within_0.3_eV_of_the_valence_band_top_percent": {"Fe 3d": 85, "O 2p": 9, "Re 5d": 4, "the rest": 1}, "shares_within_0.3_eV_of_the_conduction_band_bottom_percent": {"Re 5d": 42, "O 2p": 32, "Fe 3d": 22, "the rest": 4}, "shares_of_the_highest_filled_state_percent": {"Fe 3d": 86, "O 2p": 11, "Re 5d": 2, "the rest": 1}, "shares_of_the_lowest_empty_state_percent": {"Re 5d": 43, "O 2p": 30, "Fe 3d": 23, "the rest": 4}, "other_spins_edge_below_the_valence_band_top_eV": 1.65, "other_spins_edge_above_the_conduction_band_bottom_eV": 0.48, "top_and_bottom_have_opposite_spins": false}, "structure": {"cell": {"a": 9.744, "b": 5.896, "c": 5.529, "beta": 91.86}, "sites": [["Fe", "2a", 0, 0, 0], ["Re", "4i", 0.3268, 0, 0.3019], ["O", "4i", 0.1484, 0, 0.2706], ["O", "4i", 0.3664, 0, 0.6056], ["O", "8j", 0.1106, 0.2565, 0.8304]], "relaxed_in": "r²SCAN+U+rVV10 (U = 2.5 eV on Fe)", "starting_structure": "a calculated one, made by putting other elements into a structure from the Materials Project or the Crystallography Open Database and relaxing it with the learned potential PET-OMat"}, "ground_state": {"method": "r²SCAN+U+rVV10", "program": "our DFT code", "energy_above_hull_meV_per_atom": 0, "magnetic_order": "ferromagnetic", "kind_of_order_is_decided_in_this_method": false}, "notes_on_the_results": {"notes": ["The remaining notes are on the crystal's structure and ground state.", "The crystal's relaxation moved far from the starting structure.", "The crystal's relaxation began in space group P-3m1 with 11 atoms in the primitive cell, and didn't keep that symmetry.", "The magnetic order is undecided, since the lowest states are too close to rank with confidence.", "The gap depends on the order: in r²SCAN+U+rVV10 and on the same k-points, another state, with opposed spins and no net moment, has a gap that is 0.09 eV wider.", "The electrons with a U may settle in several states, and this is the lowest that a search found in this cell."]}, "run_times": {"this_property": ["Our DFT code, r²SCAN+U+rVV10 single point with density of states (11 atoms, 5×5×5 k-mesh, 1,210-point k-mesh for the density of states, spin-polarised): 57 s on 16 vCPUs (Intel Xeon)."]}}